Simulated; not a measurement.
{"material": "amorphous Zn₅₆Hf₂₄Zr₁₁In₉ oxide", "nominal_atomic_percent": {"Hf": 10.02, "In": 3.76, "O": 58.25, "Zn": 23.38, "Zr": 4.59}, "how_its_cells_were_made": "The learned potential PET-MAD-S 1.6 cooled 6 melts of about 101 atoms (starting temperature 3900 to 4500 K) at 86 to 98 K/ps, with its pressure corrected to DFT's, to 45% of their starting temperature, and then to 300 K in a few ps. VASP, in r²SCAN+rVV10 without spin, then relaxed each glass's atoms and volume at 0 K. Springs kept the hot anions from pairing. So fast a quench leaves more disorder than a real glass has, and the composition may really crystallise or unmix.", "cell": "Number 3 of 6. One cell's values scatter about the glass's.", "atoms_in_the_cell": {"Hf": 10, "In": 4, "O": 60, "Zn": 24, "Zr": 5}, "structure": {"method": "A learned potential's quench, last relaxed in r²SCAN+rVV10 by our DFT code.", "cubic_cell_side_angstrom": 10.9, "positions_angstrom": {"Hf": [[10.35, 9.84, 8.38], [1.22, 10.23, 3.24], [1.03, 4.35, 0.88], [3.98, 2.88, 6.53], [4.39, 3.7, 1.38], [2.89, 6.84, 2.09], [9.11, 1.82, 7.87], [5.52, 8.78, 4.19], [5.33, 6.54, 6.79], [6.32, 4.37, 8.95]], "In": [[6.43, 5.68, 3.32], [2.13, 8.06, 6.41], [3.06, 6.14, 9.65], [4.81, 9.25, 0.92]], "O": [[2.3, 6.52, 7.78], [6.83, 5.04, 7.03], [10.46, 3.32, 8.13], [8.42, 2.31, 6.04], [3.15, 0.99, 6.62], [4.44, 5.16, 2.8], [5.27, 10.64, 4.93], [2.11, 3.53, 7.34], [6.2, 8.51, 10.49], [4.22, 8.23, 5.98], [6.85, 5.54, 1.37], [9.84, 5.17, 0.68], [8.0, 0.78, 3.83], [0.51, 1.26, 4.59], [6.14, 0.53, 10.06], [0.48, 3.81, 2.8], [2.56, 2.85, 1.35], [5.29, 2.25, 2.38], [0.16, 9.21, 10.2], [1.55, 9.62, 7.89], [0.11, 4.27, 5.59], [4.27, 4.93, 6.15], [0.9, 6.23, 1.8], [5.58, 2.42, 5.3], [10.63, 0.66, 7.21], [7.52, 8.93, 4.5], [4.5, 7.94, 2.65], [7.76, 5.71, 9.7], [2.87, 0.52, 3.1], [1.15, 4.91, 9.66], [1.66, 9.55, 5.08], [8.32, 2.53, 1.24], [9.25, 0.5, 9.38], [1.83, 8.67, 2.21], [5.3, 3.53, 10.55], [0.53, 6.77, 5.86], [7.62, 4.02, 3.69], [8.71, 10.89, 1.08], [4.63, 9.9, 8.34], [2.73, 1.54, 9.63], [10.14, 9.59, 3.56], [2.88, 3.0, 4.61], [0.67, 0.64, 1.7], [9.75, 8.8, 6.74], [7.45, 0.0, 7.26], [5.26, 2.82, 8.05], [9.7, 6.63, 3.7], [10.88, 2.91, 10.73], [3.24, 10.31, 0.13], [8.04, 3.11, 9.17], [2.3, 6.29, 3.99], [9.94, 5.95, 8.26], [6.76, 7.96, 7.46], [6.02, 6.84, 4.86], [3.01, 5.2, 0.69], [3.22, 7.68, 0.12], [4.96, 5.9, 8.77], [8.58, 8.87, 9.15], [6.2, 9.78, 2.43], [8.57, 8.11, 1.37]], "Zn": [[1.68, 2.22, 3.14], [7.24, 7.04, 0.23], [7.16, 3.76, 5.61], [9.99, 6.94, 1.76], [7.9, 9.19, 6.35], [7.72, 1.31, 10.75], [2.37, 1.01, 0.73], [7.15, 2.22, 2.82], [4.27, 10.3, 6.53], [8.37, 7.09, 8.27], [10.16, 8.16, 4.95], [6.82, 0.9, 5.6], [1.18, 2.7, 5.75], [1.36, 2.79, 9.09], [1.4, 0.15, 6.31], [10.06, 1.53, 0.99], [4.42, 1.32, 3.89], [4.7, 1.77, 9.63], [2.9, 10.53, 9.01], [8.39, 4.37, 1.69], [9.28, 9.36, 0.03], [3.46, 4.84, 4.45], [9.57, 1.46, 4.69], [1.73, 8.99, 0.24]], "Zr": [[0.39, 5.52, 4.02], [6.55, 9.78, 8.91], [8.25, 9.84, 2.76], [9.57, 4.5, 9.66], [0.7, 5.24, 7.34]]}}, "density": {"method": "The volume that VASP's r²SCAN+rVV10 gave after the learned potential's quench.", "known_error": "It was 4% from the measured density (root mean square) in 45 oxide glasses and dense films.", "g_per_cm3": 6.71}, "thermal_conductivity": {"method": "Calculated by the harmonic theory of Allen and Feldman, in r²SCAN+rVV10 without spin, by our plane-wave PAW DFT code. That relaxed the cell's atoms again at its volume, to 0.003 eV/Å, and found its force constants by perturbation theory, at 500 eV and Γ. They were interpolated to 4×4×4 wavevectors, with the long-ranged forces of the Born charges. A mode's diffusivity sums its couplings to the others by the heat flux, and we gave that sum's delta function a Gaussian's standard deviation of 0.95 meV, which is four spacings of the lower half of the modes. The modes have Bose–Einstein statistics, and the structure is frozen at every temperature. Anharmonicity, the long free paths of sound waves, any electrons' heat and a film's interfaces are left out.", "known_error": "It usually reads low, and it failed its check on films. For about 55 bulk oxide glasses at room temperature, it gave a median 0.8 of the measured value, and 0.65 to 1.1 for eight in ten. About a quarter of those were measured as diffusivities, which we multiplied by our own heat capacities. For 19 oxide and nitride films the median was 0.8 too, but that range was 0.5 to 1.6, and it predicted the changes between one laboratory's films no better than assuming none. In–Zn and In–Ga–Zn oxides read 0.45 to 0.75, and no oxide of Hf or Zr could be checked. Other temperatures are nearly unchecked, and the cold values can be much lower still, as Si₃N₄'s was at 100 K.", "at_300_k_w_per_m_k": 0.801, "along_x_y_and_z_at_300_k_w_per_m_k": [0.757, 0.8, 0.847], "by_temperature_w_per_m_k": {"100 K": 0.439, "150 K": 0.583, "200 K": 0.684, "250 K": 0.753, "300 K": 0.801, "400 K": 0.859, "500 K": 0.891, "600 K": 0.909}}, "dielectric_response": {"method": "Perturbation theory in r²SCAN+rVV10 by our DFT code, on a shifted 2×2×2 mesh, with the ions' part from the harmonic modes at Γ. One soft mode can dominate that part in a cell.", "known_error": "These weren't themselves checked against measurements. In 356 oxide cells both constants were a median 2% above those of a method in VASP, whose static constant erred by about 25% against measured oxides. That one was 1.6 to 1.8 times too high for five of nine films with much La or Zr, and only 0.4 to 0.6 of the four highest measured constants, those of Nb₂O₅, SrTa₂O₆, LaLuO₃ and a bismuth borate.", "electronic_dielectric_constant": 4.16, "static_dielectric_constant": 17.0, "mean_born_charges_e": {"Hf": 4.92, "In": 3.26, "O": -2.3, "Zn": 2.15, "Zr": 4.86}}, "run_times": ["r²SCAN+rVV10 relaxation, perturbation theory with a field and Allen–Feldman sums in our DFT code (103 atoms): 797 s on 16 vCPUs (AMD EPYC)."]}